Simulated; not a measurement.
{"title": "NH₃(g) + C₂H₅* → NH₂* + C₂H₆(g), at a surface Al atom on otherwise H-covered AlN(0001)", "sort": "exchange with a surface group", "process": "epitaxy on AlN from the vapour, or its doping, pretreatment or contamination", "equation": "NH₃(g) + C₂H₅* → NH₂* + C₂H₆(g)", "surface": "H-covered AlN(0001): the face that ends in Al. Three top atoms in four bear H, except at the reacting site. The site is two neighbouring top atoms (Al and Al), of which the first bears C₂H₅ and the second H. The step takes place at the first of those two atoms. In the equation, * marks a group on the surface.", "molecules": ["ammonia"], "series": [{"series": "exchange with a surface group, as the reaction changes (crystal: AlN; face: (0001); cover of the other sites: H; other atom's group: H; at a surface Al atom, with one top atom in four uncovered)", "what_changes": "the reaction", "here": "NH₃(g) + C₂H₅* → NH₂* + C₂H₆(g)"}, {"series": "exchange with a surface group, as the crystal changes (reaction: NH₃(g) + C₂H₅* → NH₂* + C₂H₆(g); face: (0001); cover of the other sites: H; other atom's group: H)", "what_changes": "the crystal", "here": "AlN, at a surface Al atom, with one top atom in four uncovered"}], "method": {"slab": "The slab has 8 atomic layers, and was built at the bulk's r²SCAN+rVV10 lattice constants. Its lowest two layers are held, as is the underside's ending of H on three dangling bonds in four and BF₃ on the fourth. The top's reconstruction and cover were chosen, and weren't tested against others. For this record DFT relaxed all but the 45 held atoms of the slab's 132 (Al₄₈B₃C₂H₂₂N₄₈F₉), in a periodic cell of 10.75 by 10.75 Å at 120° (1.00 nm²) that is 27.5 Å high.", "dft": "Plane-wave PAW DFT in our DFT code, with a cutoff of 570 eV (around which the plane waves fade out), a 2×2 mesh of k-points shifted from Γ by 0.5 and 0.5 of a step, Gaussian smearing of 0.02 eV and a dipole correction. Each gas is one molecule in a box, at the same cutoff. Structures were converged on r²SCAN+rVV10's own forces, to 0.03 eV/Å unless a doubt says otherwise, by our optimiser, in which a learned potential only chooses the next point. Each energy is then a single point with a search for lower electronic states, magnetic ones included. The values in HSE06-D3(BJ), rev-vdW-DF2, RPBE and ωB97M-V are such single points on r²SCAN+rVV10's structures, and not those methods' own minima or saddles. RPBE has no dispersion term, so can put a state that dispersion binds, as it does a large adsorbed molecule, far too high.", "search": "Paths were searched with the potential PET-MAD (PET-MAD-S 1.6, learned from r²SCAN without spin), with D3(BJ) added. From 2 choices of reacting atoms it relaxed 100 poses with the bonds half made, tried to climb from 6 of them to saddles, and drove the bonds from 10 other starts, and found 12 paths, repeats included. A first search, which drew the gas to the group's own site, gave a higher path. This one drew it to the bare atoms beside that site. 2 of the lowest paths were then tried in DFT. The record gives one that runs downhill from the gas if there is one, and otherwise the lowest, preferring those without side reactions. Each saddle has a negative curvature in DFT, and was followed down on both sides. A lower path, or another reaction altogether, may exist. Any barrier between the gas and the path's start wasn't searched for in DFT.", "zero_point_terms": "They are harmonic, from the vibrations of 18 atoms at and around the reacting bonds, with all the others held. Each is for r²SCAN+rVV10's own states, and needn't suit a method whose value is between others.", "warnings": "The optimiser's points go through the program's interface for dynamics, which can warn of a trajectory's energy whenever the search jumps to an unrelated structure. A real change of electronic state at a given structure shows against its single point, and is then listed as a doubt."}, "known_errors": ["This sort of step hasn't been checked against measurements. Where 17 of our saddles' energies from the gas were set against experiments, mostly for small molecules on silicon and metals, r²SCAN+rVV10 was off by 0.38 eV on average (70% of their mean size), and too low in 16. On the same structures the error was 0.30 eV (55%) in rev-vdW-DF2, 0.28 eV (51%) in RPBE.", "In 94 random steps of this kind, a second search with two to four times the tries found a path more than 0.1 eV lower, or one with no barrier, in 6, where barriers averaged 1.0 eV. Six slower ones hadn't ended, and neither search can find a mechanism that wasn't among its routes.", "On our structures, mostly of non-metals, VASP's single points repeated 133 of r²SCAN+rVV10's barriers to 0.008 eV on average (1% of their mean size), and 159 reaction energies to 0.012 eV (1%). A finer k-mesh moved such values by under 0.01 eV on average (under 1%), and by 0.17 eV at most.", "Energies are electronic ones, extrapolated to no smearing, with no zero-point, thermal or entropy terms and no spin–orbit coupling. They hold for this slab and coverage, and the slab's size wasn't varied for this case."], "doubts": ["Some of these results are doubtful; see the notes after them."], "reacting_bonds": {"site_and_mechanism": "the molecule's H atom bonds to the surface group's C atom, and the rest of the molecule stays on the surface", "bonds_to_form": ["H134–C126"], "bonds_to_break": ["N133–H134", "Al6–C126"], "pairs_that_the_search_drew_together": ["N133–Al1"]}, "outcome": "Two saddles were found on the path.", "values": [{"quantity": "barrier", "definition": "The energy of saddle 1 less that of the adsorbed complex. It's the path's largest rise from a minimum to a later saddle. The path itself starts 0.41 eV above the latter, and no barrier between those two was calculated.", "eV": {"r²SCAN+rVV10": 1.42, "HSE06-D3(BJ)": 1.5, "rev-vdW-DF2": 1.33, "RPBE": 1.21, "ωB97M-V": 1.63}, "agreement": "The slab's 4 methods with dispersion span 0.30 eV, or 21% of r²SCAN+rVV10's value.", "zero_point_term_to_add_eV": {"r²SCAN+rVV10": -0.12}}, {"quantity": "saddle's energy from the gas", "definition": "The energy of saddle 1 less that of the reactants apart. It's negative where the saddle lies below the gas's level.", "eV": {"r²SCAN+rVV10": -1.13, "HSE06-D3(BJ)": -1.05, "rev-vdW-DF2": -1.01, "RPBE": -0.58, "ωB97M-V": -0.92}, "agreement": "The slab's 4 methods with dispersion agree on the sign, and span 0.21 eV, or 19% of r²SCAN+rVV10's value. RPBE, without dispersion, has the same sign as r²SCAN+rVV10.", "zero_point_term_to_add_eV": {"r²SCAN+rVV10": 0.01}}, {"quantity": "reverse barrier", "definition": "The energy of saddle 1 less that of the path's end. It's the largest such rise on the way back from the path's end.", "eV": {"r²SCAN+rVV10": 0.94, "HSE06-D3(BJ)": 0.98, "rev-vdW-DF2": 0.93, "RPBE": 1.02, "ωB97M-V": 1.11}, "agreement": "The slab's 4 methods with dispersion span 0.18 eV, or 19% of r²SCAN+rVV10's value.", "zero_point_term_to_add_eV": {"r²SCAN+rVV10": -0.12}}, {"quantity": "adsorption energy", "definition": "The energy of the adsorbed complex less that of the reactants apart. It's negative where the gas binds, before it reacts. Only places near the reacting sites were searched.", "eV": {"r²SCAN+rVV10": -2.56, "HSE06-D3(BJ)": -2.55, "rev-vdW-DF2": -2.35, "RPBE": -1.79, "ωB97M-V": -2.55}, "agreement": "The slab's 4 methods with dispersion agree on the sign, and span 0.21 eV, or 8% of r²SCAN+rVV10's value. RPBE, without dispersion, has the same sign as r²SCAN+rVV10.", "zero_point_term_to_add_eV": {"r²SCAN+rVV10": 0.13}}, {"quantity": "reaction energy", "definition": "The energy of the products apart less that of the reactants apart. It's negative where the step releases energy. The surface after was relaxed from this path's end, and may not be in its lowest form.", "eV": {"r²SCAN+rVV10": -1.41, "HSE06-D3(BJ)": -1.3, "rev-vdW-DF2": -1.38, "RPBE": -1.65, "ωB97M-V": -1.32}, "agreement": "The slab's 4 methods with dispersion agree on the sign, and span 0.11 eV, or 8% of r²SCAN+rVV10's value. RPBE, without dispersion, has the same sign as r²SCAN+rVV10.", "zero_point_term_to_add_eV": {"r²SCAN+rVV10": 0.09}}, {"quantity": "reaction energy before anything leaves", "definition": "The energy of the path's end less that of the reactants apart.", "eV": {"r²SCAN+rVV10": -2.08, "HSE06-D3(BJ)": -2.03, "rev-vdW-DF2": -1.94, "RPBE": -1.6, "ωB97M-V": -2.04}, "agreement": "The slab's 4 methods with dispersion agree on the sign, and span 0.14 eV, or 7% of r²SCAN+rVV10's value. RPBE, without dispersion, has the same sign as r²SCAN+rVV10.", "zero_point_term_to_add_eV": {"r²SCAN+rVV10": 0.13}}, {"quantity": "desorption energy of what leaves", "definition": "The energy of the products apart less that of the path's end. It includes the surface's relaxation afterwards, and no barrier to it was searched for.", "eV": {"r²SCAN+rVV10": 0.67, "HSE06-D3(BJ)": 0.73, "rev-vdW-DF2": 0.56, "RPBE": -0.05, "ωB97M-V": 0.71}, "agreement": "The slab's 4 methods with dispersion agree on the sign, and span 0.17 eV, or 25% of r²SCAN+rVV10's value. RPBE, without dispersion, has the opposite sign to r²SCAN+rVV10.", "zero_point_term_to_add_eV": {"r²SCAN+rVV10": -0.04}}], "rate_constants": {"about": "log₁₀ of rates in s⁻¹ over one saddle at one site, by harmonic transition-state theory. Each takes its method's energies, and r²SCAN+rVV10's quantum vibrations of the atoms that the zero-point terms cover, with those under 50 cm⁻¹ raised to that. The spread is that of the methods with dispersion. It isn't the whole error, since tunnelling, other paths, anharmonic motion and the other atoms' entropy are left out. None is given where a barrier is too low for the theory, or from a molecule that the method binds by under 3kT. They haven't been checked against measurements, and aren't rates of growth or etching.", "tables": [{"of": "From the adsorbed complex over saddle 1. The molecule can desorb instead, so this doesn't rank gases by how readily they react.", "rates": [{"celsius": 1100, "log10_per_second": {"r²SCAN+rVV10": 8.2, "HSE06-D3(BJ)": 8.0, "rev-vdW-DF2": 8.6, "RPBE": 9.0, "ωB97M-V": 7.5}, "spread_in_decades": 1.1}, {"celsius": 1350, "log10_per_second": {"r²SCAN+rVV10": 9.0, "HSE06-D3(BJ)": 8.8, "rev-vdW-DF2": 9.3, "RPBE": 9.7, "ωB97M-V": 8.4}, "spread_in_decades": 0.9}, {"celsius": 1600, "log10_per_second": {"r²SCAN+rVV10": 9.6, "HSE06-D3(BJ)": 9.4, "rev-vdW-DF2": 9.8, "RPBE": 10.1, "ωB97M-V": 9.0}, "spread_in_decades": 0.8}]}, {"of": "Backwards from the path's end over saddle 1. The molecule can desorb instead, so this doesn't rank gases by how readily they react.", "rates": [{"celsius": 1100, "log10_per_second": {"r²SCAN+rVV10": 9.3, "HSE06-D3(BJ)": 9.2, "rev-vdW-DF2": 9.4, "RPBE": null, "ωB97M-V": 8.7}, "spread_in_decades": 0.7}, {"celsius": 1350, "log10_per_second": {"r²SCAN+rVV10": 9.8, "HSE06-D3(BJ)": 9.7, "rev-vdW-DF2": 9.8, "RPBE": null, "ωB97M-V": 9.3}, "spread_in_decades": 0.5}, {"celsius": 1600, "log10_per_second": {"r²SCAN+rVV10": 10.2, "HSE06-D3(BJ)": 10.1, "rev-vdW-DF2": 10.2, "RPBE": null, "ωB97M-V": 9.7}, "spread_in_decades": 0.5}]}]}, "notes": ["Where two minima follow each other on the path, the saddle between them wasn't located. They can differ in conformation or in bonding.", "A separate search over sites and conformers found no product of this equation alone that lies more than 0.05 eV below this path's."], "states": {"about": "All of these are r²SCAN+rVV10's, unless a key names another method. An atom's number is its place in the cell, and a bonded neighbour is any atom within about 1.3 times the sum of the covalent radii, which at a saddle can be a mere contact. Energies count from the surface before the step, with any arriving gas far away. An imaginary wavenumber is from DFT's curvature along a direction that the optimiser's model gave, so its size is a lower limit. Stiff vibrations are the harmonic ones above 1300 cm⁻¹, of the atoms around the reacting bonds alone. A slab's gap and edges are those of the whole thin slab at its k-points, surface states and underside included, so they aren't the material's own. Those points omit Γ, so they can overstate even the slab's gap, and serve only to compare states. Where a molecule has no bound empty level, its LUMO is a state of its box. The dipole is the whole cell's, and is positive where its positive end is on top.", "in_order": [{"state": "the surface before the step", "is": "a minimum", "lengths_Å": {"Al6–C126": 1.99}, "bonded_neighbours_Å": {"Al1": "N16 1.85, N23 1.86, N13 1.86, C127 2.44", "Al6": "N17 1.91, N16 1.92, N20 1.94, C126 1.99", "C126": "H132 1.09, H131 1.09, C127 1.54, Al6 1.99"}, "bader_charges_e": {"Al1": 2.48, "Al6": 2.45, "C126": -0.67}, "gap_eV": {"r²SCAN+rVV10": 3.98, "HSE06-D3(BJ)": 4.8}, "band_edges_from_the_vacuum_eV": {"r²SCAN+rVV10": {"highest_filled": -7.32, "lowest_empty": -3.34}, "HSE06-D3(BJ)": {"highest_filled": -7.86, "lowest_empty": -3.07}}, "dipole_e_Å": 0.06}, {"state": "the arriving gas", "is": "a molecule of NH₃", "lengths_Å": {"N133–H134": 1.01}, "stiff_vibrations_per_cm": [1670, 1670, 3475, 3593, 3595], "bonded_neighbours_Å": {"N133": "H136 1.01, H134 1.01, H135 1.01", "H134": "N133 1.01"}, "bader_charges_e": {"N133": -1.05, "H134": 0.35}, "homo_lumo_gap_eV": {"r²SCAN+rVV10": 6.24, "HSE06-D3(BJ)": 6.76}}, {"state": "the adsorbed complex", "is": "a minimum off the path, the lowest that was found with the gas whole, which may lie at another site", "energy_eV": -2.56, "lengths_Å": {"N133–H134": 1.02, "N133–Al10": 1.97, "H136–Al10": 2.51}, "bonded_neighbours_Å": {"Al10": "N22 1.87, N20 1.87, N24 1.87, N133 1.97", "N133": "H134 1.02, H135 1.02, H136 1.02, Al10 1.97", "H134": "N133 1.02", "H136": "N133 1.02"}, "bader_charges_e": {"Al10": 2.5, "N133": -1.33, "H134": 0.43, "H136": 0.45, "sum over the atoms from the gas": -0.01}, "gap_eV": {"r²SCAN+rVV10": 4.25, "HSE06-D3(BJ)": 5.08}, "dipole_e_Å": 0.51, "other_bonds_since_the_reactants": "Al10–N133 formed"}, {"state": "the path's start", "is": "a minimum", "energy_eV": -2.15, "lengths_Å": {"H134–C126": 2.89, "N133–H134": 1.02, "Al6–C126": 1.98, "N133–Al1": 1.96}, "other_bonds_since_the_reactants": "Al1–C127 parted"}, {"state": "saddle 1", "is": "a saddle", "energy_eV": -1.13, "lengths_Å": {"H134–C126": 1.35, "N133–H134": 1.46, "Al6–C126": 2.09, "N133–Al1": 1.86}, "angles_deg": {"N133–H134–C126": 165, "Al6–C126–H134": 73}, "imaginary_wavenumber_per_cm": 1106, "bonded_neighbours_Å": {"Al1": "N133 1.86, N23 1.89, N13 1.89, N16 1.91", "Al6": "N16 1.88, N17 1.88, N20 1.91, C126 2.09", "C126": "H131 1.10, H132 1.11, H134 1.35, C127 1.54, Al6 2.09", "N133": "H136 1.02, H135 1.02, Al1 1.86", "H134": "C126 1.35"}, "bader_charges_e": {"Al1": 2.5, "Al6": 2.49, "C126": -0.64, "N133": -1.46, "H134": 0.34}, "gap_eV": {"r²SCAN+rVV10": 3.9, "HSE06-D3(BJ)": 4.72}, "dipole_e_Å": 0.28, "other_bonds_since_the_reactants": "Al1–C127 parted"}, {"state": "intermediate 1", "is": "a minimum", "energy_eV": -1.34, "lengths_Å": {"H134–C126": 1.13, "N133–H134": 2.14, "Al6–C126": 2.31, "N133–Al1": 1.8}, "other_bonds_since_the_reactants": "Al6–H134 formed, and Al1–C127 parted"}, {"state": "intermediate 2", "is": "a minimum", "energy_eV": -1.31, "lengths_Å": {"H134–C126": 1.11, "N133–H134": 2.88, "Al6–C126": 2.37, "N133–Al1": 1.79}, "other_bonds_since_the_reactants": "Al1–C127 parted"}, {"state": "saddle 2", "is": "a saddle", "energy_eV": -1.28, "lengths_Å": {"H134–C126": 1.1, "N133–H134": 2.78, "Al6–C126": 2.51, "N133–Al1": 1.82}, "angles_deg": {"N133–H134–C126": 100, "Al6–C126–H134": 62}, "imaginary_wavenumber_per_cm": 81, "bonded_neighbours_Å": {"Al1": "N133 1.82, N13 1.90, N23 1.91, N16 1.92", "Al6": "N16 1.85, N17 1.86, N20 1.91, C126 2.51", "C126": "H131 1.09, H134 1.10, H132 1.11, C127 1.52, Al6 2.51", "N133": "H136 1.01, H135 1.01, Al1 1.82", "H134": "C126 1.10"}, "bader_charges_e": {"Al1": 2.5, "Al6": 2.48, "C126": -0.07, "N133": -1.56, "H134": -0.03}, "gap_eV": {"r²SCAN+rVV10": 3.8, "HSE06-D3(BJ)": 4.64}, "dipole_e_Å": 0.3, "other_bonds_since_the_reactants": "Al1–C127 parted"}, {"state": "intermediate 3", "is": "a minimum", "energy_eV": -2.05, "lengths_Å": {"H134–C126": 1.09, "N133–H134": 4.33, "Al6–C126": 3.97, "N133–Al1": 2.03}, "other_bonds_since_the_reactants": "Al6–N133 and Al10–C126 formed, and Al1–C127 parted"}, {"state": "the path's end", "is": "a minimum", "energy_eV": -2.08, "lengths_Å": {"H134–C126": 1.09, "N133–H134": 3.62, "Al6–C126": 3.94, "N133–Al1": 2.02}, "bonded_neighbours_Å": {"Al1": "N16 1.88, N13 1.88, N23 1.93, N133 2.02", "Al6": "N16 1.87, N17 1.88, N20 1.94, N133 2.01", "C126": "H134 1.09, H131 1.10, H132 1.11, C127 1.53, Al10 2.43", "N133": "H136 1.02, H135 1.02, Al6 2.01, Al1 2.02", "H134": "C126 1.09"}, "bader_charges_e": {"Al1": 2.49, "Al6": 2.49, "C126": -0.12, "N133": -1.65, "H134": 0.02}, "gap_eV": {"r²SCAN+rVV10": 4.46, "HSE06-D3(BJ)": 5.26}, "dipole_e_Å": 0.47, "other_bonds_since_the_reactants": "Al6–N133 and Al10–C126 formed, and Al1–C127 parted"}, {"state": "the surface after the step", "is": "a minimum", "lengths_Å": {"N133–Al1": 2.02}, "stiff_vibrations_per_cm": [1553, 3385, 3487], "bonded_neighbours_Å": {"Al1": "N13 1.89, N16 1.89, N23 1.93, N133 2.02", "Al6": "N16 1.87, N17 1.88, N20 1.95, N133 2.00", "N133": "H136 1.02, H135 1.02, Al6 2.00, Al1 2.02"}, "bader_charges_e": {"Al1": 2.49, "Al6": 2.49, "N133": -1.65}, "gap_eV": {"r²SCAN+rVV10": 4.24, "HSE06-D3(BJ)": 5.02}, "band_edges_from_the_vacuum_eV": {"r²SCAN+rVV10": {"highest_filled": -7.56, "lowest_empty": -3.32}, "HSE06-D3(BJ)": {"highest_filled": -8.07, "lowest_empty": -3.04}}, "dipole_e_Å": 0.08, "other_bonds_since_the_reactants": "Al6–N133 formed"}, {"state": "the leaving gas", "is": "a molecule of C₂H₆", "lengths_Å": {"H134–C126": 1.09}, "bonded_neighbours_Å": {"C126": "H132 1.09, H134 1.09, H131 1.09, C127 1.52", "H134": "C126 1.09"}, "bader_charges_e": {"C126": 0.06, "H134": -0.02}, "homo_lumo_gap_eV": {"r²SCAN+rVV10": 8.37, "HSE06-D3(BJ)": 8.78}}]}, "structures": {"about": "Positions in Å of the reacting groups and the atoms that hold them, with the vacuum along +z. The slab is periodic in its plane, so two bonded atoms may be printed a cell apart. The minima and saddles are r²SCAN+rVV10's.", "the path's start": "Al1 3.58 -0.01 16.02; Al6 3.57 3.12 16.20; Al10 3.59 6.20 15.75; N13 1.79 0.00 15.46; N16 4.46 1.56 15.51; N17 1.79 3.11 15.48; N20 4.51 4.65 15.47; N23 4.48 -1.55 15.46; C126 3.64 3.60 18.12; C127 3.07 2.92 19.37; H128 3.04 3.60 20.22; H129 2.07 2.53 19.22; H130 3.73 2.10 19.69; H131 4.69 3.85 18.31; H132 3.15 4.60 18.06; N133 3.55 -0.12 17.98; H134 3.30 0.76 18.44; H135 4.45 -0.43 18.34; H136 2.85 -0.81 18.27", "saddle 1": "Al1 3.58 0.01 16.08; Al6 3.57 3.06 16.11; Al10 3.58 6.21 15.72; N13 1.78 0.00 15.47; N16 4.49 1.56 15.45; N17 1.80 3.10 15.48; N20 4.48 4.63 15.51; N23 4.48 -1.54 15.48; C126 3.59 3.18 18.20; C127 3.03 2.89 19.60; H128 3.06 3.79 20.22; H129 1.99 2.54 19.53; H130 3.62 2.12 20.09; H131 4.62 3.52 18.29; H132 2.97 4.04 17.87; N133 3.52 0.41 17.90; H134 3.51 1.87 17.87; H135 4.36 0.18 18.43; H136 2.72 0.07 18.42", "saddle 2": "Al1 3.56 0.05 16.10; Al6 3.57 3.02 16.06; Al10 3.57 6.21 15.72; N13 1.77 0.00 15.47; N16 4.52 1.57 15.41; N17 1.80 3.10 15.50; N20 4.47 4.62 15.52; N23 4.46 -1.52 15.50; C126 3.63 3.81 18.44; C127 3.34 3.38 19.87; H128 2.53 3.97 20.28; H129 3.05 2.33 19.90; H130 4.23 3.51 20.49; H131 3.89 4.87 18.38; H132 2.69 3.66 17.88; N133 3.39 0.72 17.78; H134 4.50 3.25 18.06; H135 4.22 0.83 18.35; H136 2.64 0.40 18.39", "the path's end": "Al1 3.56 0.17 16.06; Al6 3.56 2.92 16.06; Al10 3.57 6.19 15.97; N13 1.78 0.02 15.48; N16 4.58 1.56 15.29; N17 1.78 3.08 15.47; N20 4.43 4.58 15.58; N23 4.44 -1.47 15.56; C126 3.65 6.09 18.40; C127 3.49 6.82 19.73; H128 3.37 7.89 19.56; H129 2.61 6.46 20.25; H130 4.37 6.66 20.35; H131 4.56 6.49 17.92; H132 2.70 6.27 17.85; N133 3.40 1.56 17.53; H134 3.77 5.02 18.53; H135 4.28 1.55 18.06; H136 2.63 1.55 18.19"}, "notes_on_the_results": {"doubts": ["The path's start lies 0.41 eV above the adsorbed complex. No path up to it was converged, so a higher saddle may lie there. Or a much easier way may start from that complex.", "In the adsorbed complex, from which the barrier counts, the gas is bonded to Al10 and not to the reacting site. It binds there by 2.56 eV in r²SCAN+rVV10, so much of that value may be its release, and not the reaction's own barrier."]}, "run_times": ["relaxations with the learned potential PET-MAD and D3(BJ) (132 atoms): 53 s on 8 vCPUs (AMD EPYC).", "search for the step's paths with the learned potential PET-MAD and D3(BJ), 2 runs (136 atoms): 3,669 to 4,546 s each on 16 vCPUs (AMD EPYC).", "r²SCAN+rVV10 relaxation in our DFT code, with the learned potential PET-MAD choosing the steps, 9 runs (128 to 136 atoms): 81 to 230 s each on 16 vCPUs (AMD EPYC, AMD EPYC 9755, Intel Xeon).", "r²SCAN+rVV10 single point in our DFT code, with a search for lower electronic states, 19 runs (128 to 136 atoms): 82 to 572 s each on 16 vCPUs (AMD EPYC, Intel Xeon, Intel Xeon 6975P-C).", "r²SCAN+rVV10 relaxation of a molecule in our DFT code, with the learned potential PET-MAD choosing the steps, 3 runs (4 to 8 atoms): 22 to 30 s each on 8 vCPUs (AMD EPYC, Intel Xeon).", "r²SCAN+rVV10 single point of a molecule in our DFT code, with a search for lower electronic states, 3 runs (4 to 8 atoms): 16 to 36 s each on 8 vCPUs (AMD EPYC, Intel Xeon).", "r²SCAN+rVV10 search for saddles and their ends in our DFT code, with the learned potential PET-MAD choosing the steps, 2 runs (136 atoms): 511 to 3,201 s each on 16 vCPUs (AMD EPYC, Intel Xeon).", "rev-vdW-DF2 single point of a molecule in our DFT code, with a search for lower electronic states, 3 runs (4 to 8 atoms): 11 to 28 s each on 8 vCPUs (AMD EPYC, Intel Xeon).", "RPBE single point of a molecule in our DFT code, with a search for lower electronic states, 3 runs (4 to 8 atoms): 7 to 18 s each on 8 vCPUs (AMD EPYC, Intel Xeon).", "HSE06-D3(BJ) single point of a molecule in our DFT code, with a search for lower electronic states, 3 runs (4 to 8 atoms): 12 to 31 s each on 8 vCPUs (AMD EPYC, Intel Xeon).", "ωB97M-V single point of a molecule in our DFT code, with a search for lower electronic states, 3 runs (4 to 8 atoms): 30 to 81 s each on 8 vCPUs (AMD EPYC, Intel Xeon).", "rev-vdW-DF2 single point in our DFT code, with a search for lower electronic states (132 atoms): 73 s on 16 vCPUs (AMD EPYC).", "RPBE single point in our DFT code, with a search for lower electronic states (132 atoms): 62 s on 16 vCPUs (AMD EPYC).", "HSE06-D3(BJ) single point in our DFT code, with a search for lower electronic states (132 atoms): 580 s on 16 vCPUs (AMD EPYC).", "ωB97M-V single point in our DFT code, with a search for lower electronic states (132 atoms): 1,713 s on 16 vCPUs (AMD EPYC).", "rev-vdW-DF2 single points on 4 structures in our DFT code, with a search for lower electronic states (136 atoms): 790 s on 16 vCPUs (Intel Xeon).", "RPBE single points on 4 structures in our DFT code, with a search for lower electronic states (136 atoms): 273 s on 16 vCPUs (AMD EPYC).", "HSE06-D3(BJ) single points on 4 structures in our DFT code, with a search for lower electronic states (136 atoms): 1,614 s on 16 vCPUs (AMD EPYC).", "ωB97M-V single points on 4 structures in our DFT code, with a search for lower electronic states (136 atoms): 19,426 s on 16 vCPUs (Intel Xeon).", "r²SCAN+rVV10 force constants by finite differences in our DFT code, 11 runs (128 to 136 atoms): 347 to 3,321 s each on 16 vCPUs (AMD EPYC, AMD EPYC 9R45, Intel Xeon, Intel Xeon 6975P-C).", "r²SCAN+rVV10 force constants by finite differences in our DFT code, 3 runs (4 to 8 atoms): 49 to 239 s each on 8 vCPUs (AMD EPYC, Intel Xeon).", "rev-vdW-DF2 single points on 5 structures in our DFT code, with a search for lower electronic states (136 atoms): 299 s on 16 vCPUs (AMD EPYC).", "RPBE single points on 5 structures in our DFT code, with a search for lower electronic states (136 atoms): 595 s on 16 vCPUs (Intel Xeon).", "HSE06-D3(BJ) single points on 5 structures in our DFT code, with a search for lower electronic states (136 atoms): 141 s on one H100.", "ωB97M-V single points on 5 structures in our DFT code, with a search for lower electronic states (136 atoms): 312 s on one H100.", "search for the lowest product with the learned potential PET-MAD and D3(BJ) (136 atoms): 291 s on 16 vCPUs (AMD EPYC)."]}